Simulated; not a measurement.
{"formula": "TaMnFeIr", "space_group": "F-43m", "property": "magnetic ground state among collinear orders", "method": {"name": "r²SCAN", "program": "dft", "known_error": "On metals of V to Ni other than oxides and halides in our tests, it told rightly whether a magnet has a net moment or is an antiferromagnet in 82 of 96, made strong magnets' net moments 14% too large on average, and gave moments to 13 of 22 that have no magnetic order. Its competing phases and elements may have used any of our builds. Put on one zero, their energies agreed within 0.13 meV per atom in nine of ten, but about one magnetic run in fifty ended in another state."}, "notes": ["The moments are spins alone, and a site's is that within a sphere whose radius is about 0.4 of its atom's shortest bond.", "The values with spin–orbit coupling rest on a further run, with no atom moved and the spins started along c. All the others leave it out.", "The polarisation is averaged over about 0.1 eV.", "Moments that are too large can reverse the polarisation's sign, as they do in iron.", "r²SCAN puts the magnetic metals Cr, Fe and Co too low in energy beside many of their compounds, so one that has been made can seem unstable, most of all where that element is among its competing phases.", "In our tests r²SCAN made most magnetic metals' net moments too large, a few by over half. A weak moment can be several times too large, and even a large one may not be real."], "caution": "Some of these results are doubtful; see the notes after them.", "values": {"magnetic_order": "ferromagnetic", "kind_of_order_is_decided_in_this_method": true, "net_moment_μB_per_formula_unit": 5.02, "magnetisation_T": 1.03, "site_moments_μB": {"Ta": -0.24, "Mn": 3.64, "Fe": 1.64, "Ir": 0.27}, "spin_polarisation_at_fermi_level_percent": 67, "with_spin_orbit": {"sizes_of_spin_moments_μB": {"Ta": 0.24, "Mn": 3.63, "Fe": 1.65, "Ir": 0.26}, "net_spin_moment_μB_per_formula_unit": 5.03}, "without_it_on_the_same_k_points": {"sizes_of_spin_moments_μB": {"Ta": 0.24, "Mn": 3.64, "Fe": 1.64, "Ir": 0.27}, "net_spin_moment_μB_per_formula_unit": 5.02}, "list_of_orders": [{"order": "parallel spins", "energy_meV_per_magnetic_atom": 0}, {"order": "spins opposed in 1/4 of the Fe–Mn pairs at 2.64 Å, half of the Fe–Fe pairs at 4.32 Å and 7/12 of the Fe–Mn pairs at 5.06 Å", "energy_meV_per_magnetic_atom": 62}, {"order": "spins opposed in 1/4 of the Fe–Mn pairs at 2.64 Å, half of the Fe–Fe pairs at 4.32 Å and 3/4 of the Fe–Mn pairs at 5.06 Å", "energy_meV_per_magnetic_atom": 67}, {"order": "Fe opposed to Mn (spins opposed in all of the Fe–Mn pairs at 2.64 Å, none of the Fe–Fe pairs at 4.32 Å and all of the Fe–Mn pairs at 5.06 Å) (2.2 μB on Fe)", "energy_meV_per_magnetic_atom": 264}]}, "structure": {"cell": {"a": 6.108}, "sites": [["Ta", "4a", 0, 0, 0], ["Mn", "4b", 0.5, 0.5, 0.5], ["Fe", "4c", 0.25, 0.25, 0.25], ["Ir", "4d", 0.75, 0.75, 0.75]], "relaxed_in": "r²SCAN", "starting_structure": "a calculated one from the Alexandria database"}, "ground_state": {"method": "r²SCAN", "program": "dft", "energy_above_hull_meV_per_atom": 23}, "notes_on_the_results": {"notes": ["By their coarse meshes of k-points, the list's energies can be several meV off.", "This is the lowest state found from 14 collinear starts. The list's distances and energies, per Mn or Fe atom, are from rougher runs with fewer k-points, on the structure relaxed from parallel spins. With the two compared states relaxed and with the full k-points, the best other state of short period (spins opposed in 1/4 of the Fe–Mn pairs at 2.64 Å, half of Fe–Fe at 4.32 Å and 3/4 of Fe–Mn at 5.06 Å) lies 57 meV per Mn or Fe atom higher. An order that turns over less often, as with two layers up and two down, or unevenly, as with one spin in four, lies closer to parallel spins, at +44 meV per Mn or Fe atom with the full k-points, but isn't counted as the best other state. The list leaves out further states, from +83 up."]}}